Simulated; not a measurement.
{"formula": "PrRu2Si2", "space_group": "I4/mmm", "property": "relaxed structure and formation energy", "method": {"name": "r²SCAN", "program": "our DFT code", "known_error": "On compounds of trivalent lanthanides with 4f in the core in our tests, it missed measured volumes by 1.5% and five formation enthalpies by 0.1 eV per atom on average. Its competing phases and elements may have used one too. Put on one zero, their energies agreed within 0.13 meV per atom in nine of ten, but about one magnetic run in fifty ended in another state."}, "notes": ["A learned potential took the relaxation's first steps, and DFT finished it. No distortion of lower symmetry was looked for, except any that an order of spins or orbitals brings, so the crystal may be unstable against one.", "The hull is built from a list of measured and predicted phases of these elements, in the same method. Most of those were relaxed by a learned potential and then loosely by DFT, which in a few left the potential's cell as it was.", "The states at the Fermi level are averaged over about 0.1 eV.", "The formation energy is relative to double hcp Pr, hcp Ru and diamond Si.", "Our list of phases has no other structure of this formula, so none was compared.", "Pr is calculated as trivalent, with its 4f electrons held in the core, so their moment and levels are left out. Its PAW file is pslibrary's, regenerated with an added f projector that was set by agreement with VASP.", "Holding 4f in the core leaves false steps in formation energy from one lanthanide to the next. The energy above the hull mostly cancels these steps. A frozen 4f shell overstates the lanthanides' contraction. In our r²SCAN tests against measured cells, insulators' volumes were typically 2% too large with Pr or Nd and 1 to 2% too small with Dy to Tm, against 0.5% too large with Y, La or Lu."], "values": {"formation_energy_eV_per_atom": -0.931, "energy_above_hull_meV_per_atom": 0, "band_gap_eV": 0.0, "states_at_fermi_level_per_eV_per_atom": 0.41, "unenhanced_sommerfeld_coefficient_mJ_per_K2_per_mol_of_atoms": 0.97, "density_g_per_cm3": 7.57, "volume_Å3_per_atom": 17.51, "magnetic_order_without_4f_moments": "none", "dimensions_of_bonding": 3, "is_polar": false, "nearest_neighbours_Å": {"Ru–Si": 2.37, "Pr–Ru": 3.25}, "neighbours": {"Pr": "8 Ru at 3.25 Å and 8 Si at 3.28 Å [2 more Si at 3.57 Å]", "Ru": "4 Si at 2.37 Å, 4 Ru at 2.98 Å and 4 Pr at 3.25 Å", "Si": "4 Ru at 2.37 Å, 1 Si at 2.75 Å and 4 Pr at 3.28 Å [1 more Pr at 3.57 Å]"}, "lowest_mixture_of_other_formulas": [{"formula": "PrRu3Si2", "space_group": "P6/mmm", "share_of_atoms": 0.48, "formation_energy_eV_per_atom": -0.659, "structure_is_by_analogy": true}, {"formula": "Pr2Ru3Si5", "space_group": "P4/mnc", "share_of_atoms": 0.4, "formation_energy_eV_per_atom": -0.851, "structure_is_by_analogy": true}, {"formula": "PrRuSi", "space_group": "P4/nmm", "share_of_atoms": 0.12, "formation_energy_eV_per_atom": -0.817, "structure_is_from": "the Materials Project"}], "energy_above_that_mixture_meV_per_atom": -176}, "structure": {"cell": {"a": 4.21, "c": 9.88}, "sites": [["Pr", "2a", 0, 0, 0], ["Ru", "4d", 0, 0.5, 0.25], ["Si", "4e", 0, 0, 0.361]], "relaxed_in": "r²SCAN", "before_relaxation": {"source": "a calculated one from the Materials Project", "space_group": "I4/mmm", "cell": {"a": 4.211, "c": 9.866}, "sites": [["Pr", "2a", 0, 0, 0], ["Ru", "4d", 0, 0.5, 0.25], ["Si", "4e", 0, 0, 0.3616]]}}, "measured": ["The measured magnetic order of its Pr atoms is ferromagnetic, by magnetisation measurements, on a single crystal, at low temperature (Shigeoka et al., Journal of Magnetism and Magnetic Materials, 1992). The calculation holds the 4f electrons of Pr in the core, and so leaves out their moments.", "The measured net moment is 2.7 μB per formula unit, by magnetisation measurements, on a single crystal (Shigeoka et al., Journal of Magnetism and Magnetic Materials, 1992). The calculation holds the 4f electrons of Pr in the core, and so leaves out their moments.", "The measured ordered moment of its Pr atoms is about 2.7 μB, at 4.5 K (quoted by Michalski et al., arXiv:cond-mat/0005406, 2000). The calculation holds the 4f electrons of Pr in the core, and so leaves out their moments.", "The measured Néel temperature of its Pr atoms is 16 K, from the specific heat (quoted by Szytuła, Materials Science-Poland, 2007). The calculation holds the 4f electrons of Pr in the core, and so leaves out their moments.", "The measured direction of the moments of its Pr atoms is along c, by magnetic measurements, on a single crystal (Shigeoka et al., Journal of Magnetism and Magnetic Materials, 1992). The calculation holds the 4f electrons of Pr in the core, and so leaves out their moments.", "The measured magnetocrystalline anisotropy constant is 59 MJ/m³, by magnetic measurements, on a single crystal (Shigeoka et al., Journal of Magnetism and Magnetic Materials, 1992). The calculation holds the 4f electrons of Pr in the core, and so leaves out their moments.", "A real order can be non-collinear, or repeat over a longer distance than any of the few arrangements that are calculated.", "A measured moment includes the orbital part, which a calculation without spin–orbit coupling leaves out.", "An ordered moment that is measured by neutrons includes the orbital part, and in an antiferromagnet is lowered by zero-point fluctuations of the spins, while a calculated one is the spin within a sphere."], "notes_on_the_results": {"notes": ["The relaxed crystal is itself among the listed phases, one from the Materials Project, and the Materials Project or the COD lists a sample in its space group.", "No lower state came from starting with parallel spins."]}, "run_times": {"relaxation_and_ground_state": ["The learned potential PET-OMat, first guess at the structure, which DFT may not use (5 atoms): 7 s on 4 vCPUs (AMD EPYC).", "Our DFT code, r²SCAN single point, 5 runs (5 atoms): from 6 s (400 k-points, light settings) to 8 s (400 k-points, spin-polarised, light settings) on 4 vCPUs (AMD EPYC), summing to 38 s.", "Our DFT code, r²SCAN relaxation, 2 runs (5 atoms): 11 s (512 k-points, 5 steps) and 12 s (972 k-points, 4 steps) on 4 vCPUs (AMD EPYC).", "Our DFT code, r²SCAN single point with band energies (5 atoms, 512 k-points, bands at 210 k-points): 11 s on 4 vCPUs (AMD EPYC).", "Together these used 5.3 vCPU-minutes."]}}